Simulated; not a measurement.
{"formula": "Cu6MgOF11", "space_group": "P1", "property": "relaxed structure and formation energy", "method": {"name": "r²SCAN", "program": "dft", "known_error": "On oxides and halides in our tests, it missed measured formation enthalpies by 0.07 eV per atom and volumes by 1% on average. Its competing phases and elements may have used any of our builds. Put on one zero, their energies agreed within 0.13 meV per atom in nine of ten, but about one magnetic run in fifty ended in another state."}, "notes": ["The hull is built from a list of measured and predicted phases of these elements, in the same method. Most of those were relaxed by a learned potential and then loosely by DFT, which in a few left the potential's cell as it was.", "In our tests the cohesive energies of 22 transition metals missed by 0.4 eV per atom on average, and a compound carries its elements' errors in proportion.", "The states at the Fermi level are averaged over about 0.1 eV.", "A label such as Cu1 counts that element's sites, in the structure's order.", "The formation energy is relative to fcc Cu, hcp Mg, O₂ molecules and F₂ molecules.", "r²SCAN binds monovalent Cu in oxides too weakly against divalent Cu and the metal, by about 0.1 eV for each Cu atom in our test against measurement. So it makes Cu₂O unstable against CuO and Cu, though the real one is stable.", "Without a U, r²SCAN can turn an insulating oxide or halide with moments into a metal.", "r²SCAN can give a metal moments that are too large, or that the real one lacks, and can choose the wrong order."], "caution": "Some of these results are doubtful; see the notes after them.", "values": {"formation_energy_eV_per_atom": -1.897, "energy_above_hull_meV_per_atom": 93, "cohesive_energy_eV_per_atom": 3.88, "band_gap_eV": 0.0, "states_at_fermi_level_per_eV_per_atom": 0.41, "unenhanced_sommerfeld_coefficient_mJ_per_K2_per_mol_of_atoms": 0.97, "density_g_per_cm3": 4.52, "volume_Å3_per_atom": 12.18, "magnetic_order": "ferromagnetic", "kind_of_order_is_decided_in_this_method": false, "net_moment_μB_per_formula_unit": 5.0, "dimensions_of_bonding": 3, "is_polar": true, "nearest_neighbours_Å": {"Cu–O": 1.81, "Cu–F": 1.89, "Mg–F": 1.92}, "neighbours": {"Cu1 and Cu2": "1 O at 1.83 to 1.84 Å and 5 F (3 at 1.93 to 2.08 and 2 at 2.42 to 2.53 Å)", "Cu3 and Cu6": "6 F (4 at 1.90 to 2.02, 1 at 2.28 and 1 at 2.63 to 2.72 Å) [CuF₆ octahedron, uneven bonds, angles 70 to 103°]", "Cu4": "6 F (4 at 1.93 to 2.01 and 2 at 2.33 to 2.54 Å) [CuF₆ octahedron, uneven bonds, angles 74 to 105°]", "Cu5": "1 O at 1.81 Å and 4 F (3 at 1.89 to 2.17 and 1 at 2.72 Å) [1 more F at 2.80 Å]", "Mg": "6 F at 1.92 to 2.06 Å [MgF₆ octahedron, angles 80 to 98°]", "O": "3 Cu (1 at 1.81, 1 at 1.83 and 1 at 1.84 Å)", "F1 and F5": "3 Cu (2 at 1.89 to 1.96 and 1 at 2.28 to 2.33 Å, the nearest two 105 to 123° apart)", "F2": "1 Mg at 1.95 Å and 2 Cu at 1.98 and 1.99 Å", "F3": "4 Cu (2 at 1.93 to 1.97 and 2 at 2.46 to 2.72 Å, the nearest two 140° apart)", "F4 and F11": "3 Cu (2 at 1.98 to 2.04 and 1 at 2.63 to 2.72 Å) and 1 Mg at 2.01 to 2.06 Å", "F6": "3 Cu (1 at 2.02, 1 at 2.07 and 1 at 2.53 Å) and 1 Mg at 2.03 Å", "F7 and F9": "2 Cu (1 at 1.90 to 1.94 and 1 at 2.28 to 2.42 Å) and 1 Mg at 1.92 to 1.93 Å", "F8": "4 Cu (3 at 1.96 to 2.17 and 1 at 2.54 Å)", "F10": "3 Cu (1 at 1.92, 1 at 1.93 and 1 at 2.46 Å, the nearest two 138° apart)"}, "shortest_distances_of_other_pairs_Å": {"Cu–Cu": 2.76, "Cu–Mg": 2.89}, "lowest_mixture_of_other_formulas": [{"formula": "CuF2", "space_group": "P2_1/c", "share_of_atoms": 0.553, "formation_energy_eV_per_atom": -1.833, "structure_is_from": "the Materials Project"}, {"formula": "Cu2OF2", "space_group": "C2/c", "share_of_atoms": 0.263, "formation_energy_eV_per_atom": -1.414, "structure_is_from": "our own calculations"}, {"formula": "MgF2", "space_group": "P4_2/mnm", "share_of_atoms": 0.158, "formation_energy_eV_per_atom": -3.835, "structure_is_from": "the Materials Project"}, {"formula": "Cu", "share_of_atoms": 0.026}], "energy_above_that_mixture_meV_per_atom": 93}, "structure": {"cell": {"a": 5.503, "b": 5.801, "c": 7.263, "alpha": 93.15, "beta": 91.7, "gamma": 90.9}, "sites": [["Cu", "1a", 0, 0, 0], ["Cu", "1a", 0.0073, 0.6486, 0.6943], ["Cu", "1a", 0.4892, 0.8983, 0.3224], ["Cu", "1a", 0.504, 0.4881, 0.0067], ["Cu", "1a", 0.5544, -0.0257, 0.8135], ["Cu", "1a", 0.9709, 0.3408, 0.3333], ["Mg", "1a", 0.4969, 0.4798, 0.5195], ["O", "1a", 0.8719, 0.9236, 0.7672], ["F", "1a", 0.1285, 0.0628, 0.2476], ["F", "1a", 0.1652, 0.3814, 0.5668], ["F", "1a", 0.2275, 0.6519, 0.9128], ["F", "1a", 0.3874, 0.5714, 0.2608], ["F", "1a", 0.2963, 0.1464, 0.9132], ["F", "1a", 0.3994, 0.8109, 0.5776], ["F", "1a", 0.6123, 0.1877, 0.4221], ["F", "1a", 0.6646, 0.8938, 0.0915], ["F", "1a", 0.6365, 0.4447, 0.7629], ["F", "1a", 0.802, 0.3618, 0.1003], ["F", "1a", 0.8161, 0.6158, 0.4494]], "relaxed_in": "r²SCAN", "before_relaxation": {"source": "a calculated one from the Materials Project", "space_group": "P1", "cell": {"a": 5.253, "b": 5.593, "c": 8.192, "alpha": 96.15, "beta": 90.67, "gamma": 90.04}, "sites": [["Cu", "1a", 0, 0, 0], ["Cu", "1a", 0.0018, 0.6434, 0.7079], ["Cu", "1a", 0.4802, 0.8885, 0.3194], ["Cu", "1a", 0.5124, 0.5086, 0.0057], ["Cu", "1a", 0.5624, 0.0585, 0.7541], ["Cu", "1a", 0.9842, 0.3611, 0.3166], ["Mg", "1a", 0.4999, 0.4912, 0.5088], ["O", "1a", 0.878, 0.9371, 0.7871], ["F", "1a", 0.1488, 0.0639, 0.223], ["F", "1a", 0.1764, 0.3781, 0.5855], ["F", "1a", 0.2344, 0.6955, 0.9275], ["F", "1a", 0.3187, 0.5562, 0.2941], ["F", "1a", 0.3323, 0.2184, 0.9205], ["F", "1a", 0.3928, 0.842, 0.5716], ["F", "1a", 0.653, 0.1911, 0.3967], ["F", "1a", 0.6675, 0.8037, 0.1054], ["F", "1a", 0.6691, 0.4396, 0.7183], ["F", "1a", 0.8005, 0.3217, 0.0706], ["F", "1a", 0.8135, 0.6416, 0.4293]]}}, "notes_on_the_results": {"notes": ["DFT reaches this structure both by itself and after a learned potential has taken the relaxation's first steps. No distortion of lower symmetry was looked for, except any that an order of spins or orbitals brings, so the crystal may be unstable against one.", "The crystal's relaxation moved far from the starting structure.", "Through its 0 to 1 O and 4 to 6 F, each Cu shares a face with 0 to 1 Mg, edges with 1 to 4 Cu and 0 to 2 Mg, and corners with 4 to 10 Cu (Cu–F/O–Cu 100 to 140°) and 0 to 2 Mg. Through its 6 F, Mg shares a face with 1 Cu, edges with 4 Cu, and corners with 4 Cu.", "Another structure of this formula, one from the Materials Project in space group P1 too but with its atoms arranged differently, lies 22 meV per atom below the crystal. That structure has a formation energy of −1.919 eV per atom and 11.8 Å³ per atom, and is listed with 19 atoms in its primitive cell. On its own mesh of k-points, that structure's gap is zero in r²SCAN (a full calculation may find another magnetic order, and a gap that differs by about 1 eV).", "The magnetic order is undecided, since the lowest states are too close to rank with confidence.", "Its Fermi level lies about 0.1 eV above a gap of about 0.8 eV, with 1 electron between them for every 19 atoms."]}, "run_times": {"relaxation_and_ground_state": ["The learned potential PET-MAD, first guess at the structure, which DFT may not use (19 atoms): 17 s on 4 vCPUs (AMD EPYC).", "r²SCAN single point, 64 runs: from 12 s (19 atoms, 80 k-points, light settings) to 2.9 min (38 atoms, 210 k-points, spin-polarised) on 16 vCPUs (AMD EPYC), summing to 35 min.", "r²SCAN relaxation, 7 runs (spin-polarised): from 19 s (19 atoms, 64 k-points, 2 steps) to 2.4 min (38 atoms, 96 k-points, 6 steps) on 16 vCPUs (AMD EPYC), summing to 9.8 min.", "r²SCAN single point with band energies, 2 runs (19 atoms, 420 k-points, spin-polarised): 86 s (bands at 29 k-points) and 2.7 min (bands at 502 k-points) on 16 vCPUs (AMD EPYC).", "Together these used 13 vCPU-hours."]}}